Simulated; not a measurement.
{"formula": "PbNb2O6", "space_group": "R3", "property": "band gap", "method": {"name": "HSE06, without phonons or spin–orbit coupling, but for the values that name the coupling", "program": "dft"}, "notes": ["HSE06's band edges were sought on its k-mesh, at points where the ground state's bands lie at or near their edges, and where its own levels pointed to a narrower gap. So a place that symmetry doesn't fix is usually taken from those bands, and is only rough.", "The change that spin–orbit coupling makes to the gap is from HSE06 made self-consistent with it.", "Coordinates of k are in the reciprocal axes of the conventional cell.", "The remaining notes are on the crystal's structure and ground state.", "The crystal's structure is within 0.1 Å of space group R-3."], "structure": {"cell": {"a": 10.515, "c": 11.62}, "sites": [["Pb", "3a", 0, 0, 0], ["Pb", "3a", 0, 0, 0.3177], ["Pb", "3a", 0, 0, 0.6392], ["Nb", "9b", 0.0043, 0.6526, 0.838], ["Nb", "9b", 0.0186, 0.3377, 0.1352], ["O", "9b", 0.0017, 0.2806, 0.3173], ["O", "9b", 0.0283, 0.5143, 0.4545], ["O", "9b", 0.0546, 0.669, 0.9892], ["O", "9b", 0.0951, 0.1908, 0.1304], ["O", "9b", 0.1808, 0.362, 0.5184], ["O", "9b", 0.1917, 0.0962, 0.5099]], "relaxed_in": "r²SCAN", "starting_structure": "a calculated one from the Materials Project"}, "values": {"band_gap_eV": 4.08, "gap_type": "indirect, but nearly direct", "valence_top_at": "near k = (0.32, 0.34, 0.49)", "conduction_bottom_at": "zone-boundary point k = (0.5, 0.5, 0)", "least_direct_gap_eV": 4.1, "least_direct_gap_at": "near k = (0.32, 0.34, 0.49)", "band_gap_with_spin_orbit_eV": 4.04, "gap_type_with_spin_orbit": "indirect", "least_direct_gap_with_spin_orbit_eV": 4.07}, "ground_state": {"method": "r²SCAN", "program": "dft", "energy_above_hull_meV_per_atom": 0, "band_gap_eV": 3.17, "band_gap_with_spin_orbit_eV": 3.15, "magnetic_order": "none"}, "notes_on_the_results": {"on_the_method": {"known_error": "In our tests on 35 oxides of early transition metals to which it gave over 4 eV, HSE06's gap was always wider than the measured one, mostly an edge of absorption, by 1.0 eV on average."}}, "run_times": {"this_property": ["HSE06 single point with band energies, 2 runs (27 atoms, 3×3×3 k-mesh): 77 s (bands at 3 k-points) and 84 s (bands at 5 k-points) on 16 vCPUs (AMD EPYC).", "HSE06+SOC single point with band energies (27 atoms, 3×3×3 k-mesh, bands at 3 k-points): 11 min on 16 vCPUs (AMD EPYC).", "Together these used 3.8 vCPU-hours."]}}